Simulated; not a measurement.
{"formula": "MgCd3Te4", "space_group": "Amm2", "property": "electric field gradients and quadrupole couplings", "method": {"name": "r²SCAN+rVV10", "program": "dft", "known_error": "In our tests on 74 crystals, 83 quadrupole couplings of various elements lay typically 10% from the measured ones, and within 25% four times in five, though small ones can be far off."}, "notes": ["The gradients are for atoms at rest. Vzz is the tensor's principal value of largest size. A coupling is the size of eQVzz/h, for the isotope's tabulated quadrupole moment Q (Stone, IAEA, INDC(NDS)-0833, 2021). A site's number counts its element's sites in the structure's order.", "Spin–orbit coupling is left out, which can move the gradients at and beside Te. In our tests it moved some heavy elements' by next to nothing, and Bi's in Bi₂Se₃ by over half.", "The remaining notes are on the crystal's structure and ground state.", "The gap in r²SCAN+rVV10 is typically 20 to 30% too narrow, by our tests.", "With spin–orbit coupling a gap in r²SCAN+rVV10 is usually too narrow, so it needn't be nearer the real one than the gap without."], "caution": "Some of these results are doubtful; see the notes after them.", "values": {"sites": {"Mg": {"Vzz_1e21_V_per_m2": -0.062, "asymmetry": 0.4, "Vzz_axis": "along a", "isotope": "25Mg", "quadrupole_coupling_size_MHz": 0.299, "highest_NQR_line_MHz": 0.087}, "Cd1": {"Vzz_1e21_V_per_m2": 0.29, "asymmetry": 0.92}, "Cd2": {"Vzz_1e21_V_per_m2": -0.24, "asymmetry": 0.34}, "Te1": {"Vzz_1e21_V_per_m2": -9.45, "asymmetry": 0.89}, "Te2": {"Vzz_1e21_V_per_m2": 0.135, "asymmetry": 0.71}, "Te3": {"Vzz_1e21_V_per_m2": -8.88, "asymmetry": 0.05}}}, "structure": {"cell": {"a": 4.599, "b": 9.188, "c": 12.984}, "sites": [["Mg", "2a", 0, 0, 0], ["Cd", "2a", 0, 0, 0.4982], ["Cd", "4e", 0.5, 0.2489, 0.2491], ["Te", "2b", 0.5, 0, 0.1213], ["Te", "2b", 0.5, 0, 0.6239], ["Te", "4d", 0, 0.247, 0.8753]], "relaxed_in": "r²SCAN+rVV10", "starting_structure": "a calculated one, made by putting other elements into a structure from the Materials Project or the Crystallography Open Database and relaxing it with the learned potential PET-OMat"}, "ground_state": {"method": "r²SCAN+rVV10", "program": "dft", "energy_above_hull_meV_per_atom": 2, "magnetic_order": "none"}, "notes_on_the_results": {"notes": ["Where the asymmetry is near 1, Vzz's sign and axis say little."]}, "run_times": {"this_property": ["r²SCAN+rVV10 single point with electric field gradients (8 atoms, 128 k-points): 44 s on 4 vCPUs (Intel Xeon)."]}}